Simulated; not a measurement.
{"formula": "BaSrW2O8", "space_group": "I-4m2", "property": "band gap under pressure", "method": {"name": "r²SCAN, from cells of slightly less and more volume with the shape and atoms relaxed, at 0 K", "program": "dft", "known_error": "In our tests of r²SCAN on nine mostly stiff crystals without moments, the gap's dE/d ln V was on average 1.0 eV from the measured one and its dE/dP 7 meV per GPa, though a soft crystal's error per GPa can be many times that."}, "notes": ["The slopes leave out spin–orbit coupling, which can change them.", "The remaining notes are on the crystal's structure and ground state.", "In a wide-gap oxide of Ti, V, Nb, Ta, Mo or W, the gap in r²SCAN is typically 0 to 15% below the measured edge of absorption, by our tests."], "caution": "Some of these results are doubtful; see the notes after them.", "structure": {"cell": {"a": 7.871, "c": 7.028}, "sites": [["Ba", "2a", 0, 0, 0], ["Sr", "2c", 0, 0.5, 0.25], ["W", "2b", 0, 0, 0.5], ["W", "2d", 0, 0.5, 0.75], ["O", "8i", 0.181, 0, 0.6524], ["O", "8i", 0.3242, 0, 0.0914]], "relaxed_in": "r²SCAN", "starting_structure": "a calculated one from the Alexandria database"}, "values": {"gap_slope_with_pressure_meV_per_GPa": -6.3, "gap_slope_with_log_volume_eV": 0.38, "least_direct_gap_slope_with_log_volume_eV": -0.25, "hydrostatic_bulk_modulus_GPa": 60.7}, "ground_state": {"method": "r²SCAN", "program": "dft", "energy_above_hull_meV_per_atom": 58, "band_gap_eV": 5.04, "band_gap_with_spin_orbit_eV": 5.03, "magnetic_order": "none"}, "notes_on_the_results": {"notes": ["With 2% less and more volume (steps of 0.02 in ln V), and the shape and atoms relaxed, the pressure changes by +1.29 and −1.14 GPa, which is a bulk modulus of 60.7 GPa. Each 1% of volume changes a by 0.38% and c by 0.23%.", "The r²SCAN gap changes by −8 meV when squeezed and by +7 meV when stretched, so dE/d ln V is 0.38 eV and dE/dP is −6.3 meV per GPa.", "The least direct gap changes by +5 meV when squeezed and by −5 meV when stretched, so its dE/d ln V is −0.25 eV and its dE/dP is 4.1 meV per GPa.", "A slope of under 1 eV in the volume is within the method's error, so even its sign is unsure."]}, "run_times": {"this_property": ["r²SCAN relaxation in a fixed cell, 5 runs (12 atoms, 192 k-points): from 8 s (1 step) to 14 s (4 steps) on 16 vCPUs, summing to 61 s.", "r²SCAN single point with band energies, 3 runs (12 atoms, 45 k-points, bands at 39 k-points): 17 to 18 s each on 4 vCPUs (Intel Xeon), summing to 53 s.", "Together these used 20 vCPU-minutes."]}}